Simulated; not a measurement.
{"film": "amorphous TiSi₂O₆", "guest": "Pb", "method": "Plane-wave PAW DFT in our DFT code, at Γ, in fixed periodic cells with one added atom of the guest. Many starts were proposed by a learned potential, and r²SCAN found every structure here, with a cutoff of 330 eV, coarse grids and a held total spin. Energies are single points at those structures, with a free spin and the program's search for lower electronic states, in r²SCAN, r²SCAN+rVV10 and PBEsol at 570 eV, and in HSE06 and DD-PBE0 at 510 eV. (The cutoffs are smooth, and the program's warnings quote their upper ends, 10% higher.) Another method may prefer another site, spin or path than r²SCAN's. DD-PBE0 is PBE0 with 1/ε∞ of exact exchange, here 0.37. A full shell with a wide gap was tested for a magnetic state only in r²SCAN. There is no spin–orbit coupling, and no thermal or zero-point term. A cell's highest filled and lowest empty Kohn–Sham levels are given where they lie at the guest, shifted for its images, which can put them outside the gap.", "cells": "The film is modelled by 5 periodic cells, with no surface, which were chosen from 8 for a low energy and a wide gap. They were quenched from the melt, with springs to keep hot anions from pairing: 3 by the learned potential NEP89, under 1 GPa, at a median of about 10 K/ps and 2 by the learned potential PET-MAD-S 1.6 at a median of about 300 K/ps. The learned potential PET-MAD-S 1.6 then annealed each briefly and kept whichever of 210 or more local disturbances lowered it, and r²SCAN+rVV10 relaxed it to zero stress. This record uses 2 of them.", "check_against_measurements": "We found no measured energy of solution or charge level to check these against. Ten ions' bonds in silica, two silicate glasses and As₂Se₃ were a mean of 3.7% from those in X-ray absorption, and mostly too long, which missed our mark of 3%. The measured ions have compensating charges nearby, which these lack, and six are in a glass of another composition.", "known_errors": "Cells scatter by a median 0.14 eV, and in 10 trials another seed's first search moved the stablest energy by a mean of 0.15 eV (each about 6% of a typical one), and at worst by 0.65 eV. In cells four times as large, 9 energies at charge +1 moved by a mean of 0.02 eV (about 1%), 16 at +2 by 0.10 eV (2%), and 10 at higher charges by 0.25 eV (5%), and at worst by 0.53 eV. About a tenth of charged sites have a potential that is centred away from the guest, and can be further off. VASP's r²SCAN, at the same structures, differed from 21 energies of solution by a mean of 0.04 eV (1.5%). A search twice as hard found a site over 0.1 eV lower for 16 of 81 charges, and ended that much higher for 3. Real films have rarer and deeper sites, and other defects, than a few small cells do, and their density may differ.", "film_alone": {"atoms_in_a_cell": {"O": 72, "Si": 24, "Ti": 12}, "density_g_per_cm3": 2.47, "r²SCAN_permittivity_at_Γ_as_a_median_of_three_cells": {"static": 5.7, "optical": 2.7}, "gap_at_Γ_eV": {"r²SCAN": 3.78, "r²SCAN+rVV10": 3.78, "PBEsol": 3.38, "HSE06": 5.08, "DD-PBE0": 7.1}}, "definitions": "An energy of solution is that of moving one atom from its own crystal (fcc Pb, relaxed in each semilocal method on a dense mesh), or from the vacuum, to the lowest site found in a cell. Any electrons go to or from the middle of that method's gap. A real contact sets another Fermi level, and each eV higher adds the charge × 1 eV, so a negative energy needn't mean that the metal dissolves. A charge is the whole cell's, and needn't be the guest's oxidation state. Its images are corrected by Kumagai and Oba's scheme. Charges from 0 to +3 were tried. A learned potential relaxed over 100 starts in a cell, in its voids and its bonds, and at each charge r²SCAN relaxed the lowest few and some others. In cell 1 r²SCAN also started from low sites found there for Mo, Ca and Cd. In cell 2 r²SCAN also started from low sites found there for Ca, Sr and Sn. The guest replaces no atom, so a slow reaction with the film could end lower. A charge has values only if r²SCAN leaves no loose electron, hole or spin in the film in at least half of the cells, though the film's own bonds may take up or give a pair of electrons. A level under 0 or over the gap lies in a band. Two of the film's atoms count as bonded up to 0.33 Å over their covalent radii's sum, unless both are Si, Ge, B or P and they share two or more N, O or C neighbours. A bond is listed as broken or made only if their distance also changes by over 0.5 Å, and a metal's contacts with metals, Si or Ge aren't listed.", "stablest_charge_at_mid-gap": {"r²SCAN": "+2", "r²SCAN+rVV10": "+2", "PBEsol": "+2", "HSE06": "+2", "DD-PBE0": "+2"}, "its_mean_energy_of_solution_eV": {"from_its_crystal": {"r²SCAN": -1.11, "r²SCAN+rVV10": -1.23, "PBEsol": -0.69}, "from_the_free_atom": {"r²SCAN": -3.93, "r²SCAN+rVV10": -4.33, "PBEsol": -4.04, "HSE06": -3.87, "DD-PBE0": -4.13}}, "references'_moments_μB": {"the_free_atom": 2.0}, "methods_agree_on": {"the_sign_from_its_crystal": true, "the_sign_from_the_free_atom": true}, "by_charge": {"+2": {"mean_from_its_crystal_eV": {"r²SCAN": -1.11, "r²SCAN+rVV10": -1.23, "PBEsol": -0.69}, "mean_from_the_free_atom_eV": {"r²SCAN": -3.93, "r²SCAN+rVV10": -4.33, "PBEsol": -4.04, "HSE06": -3.87, "DD-PBE0": -4.13}, "r²SCAN_lowest_sites": {"cell 1": {"from_its_crystal_eV": -0.98, "charge_correction_in_that_eV": 1.02, "film's_bonds_changed": {"broken": {"Si–O": 1, "Ti–O": 1}, "made": {"Ti–O": 1}}, "neighbours_Å": "O 2.25, O 2.55, O 2.62", "guest's_Bader_charge_e": 1.52, "cell's_moment_μB": 0, "atoms_within_3.6_Å_of_the_guest_xyz": "O -1.01 1.77 -0.96; O 1.16 1.48 1.72; O 1.30 1.30 -1.86; O -1.37 1.76 1.64; O -1.89 -1.43 -1.78; O -0.73 -2.90 0.08; O -2.64 -1.21 0.75; Si 0.11 2.43 -1.92; Si -0.17 1.54 2.68; Si -2.17 -2.25 -0.40; O 2.48 -0.95 -1.75; O -0.27 0.07 3.34; Si 2.18 0.26 -2.77"}, "cell 2": {"from_its_crystal_eV": -1.24, "charge_correction_in_that_eV": 0.99, "film's_bonds_changed": {"broken": {"Ti–O": 2}, "made": {"Ti–O": 4}}, "neighbours_Å": "O 2.34, O 2.34, O 2.71", "guest's_Bader_charge_e": 1.57, "cell's_moment_μB": 0, "atoms_within_3.6_Å_of_the_guest_xyz": "O -0.01 1.64 -1.66; O -0.23 -1.82 -1.45; O -2.29 0.38 -1.41; O 2.88 -0.55 0.56; O -2.18 -0.79 2.03; O -0.46 3.03 1.39; O 0.11 -0.89 3.32; Ti -1.52 1.15 -2.93; O 2.37 1.68 1.99"}}}}, "charges_with_no_value": {"0": "In r²SCAN an electron lies in the film, away from the guest, in most or all of the cells.", "+1": "In r²SCAN an electron lies in the film, away from the guest, in most or all of the cells.", "+3": "In r²SCAN a hole lies in the film, or in a new bond between its anions, in most or all of the cells."}, "doubts": ["Some of these results are doubtful; see the notes after them."], "notes_on_the_results": {"doubts": ["At charge +2 in cell 1, the film ends 0.06 eV lower in r²SCAN once the guest is taken out again, and that gain isn't counted."]}, "run_times": ["the guest's starting places, by geometry alone, 2 runs: 10 to 11 s each on 4 vCPUs (AMD EPYC 9755).", "relaxations with a learned potential, and not DFT, 16 runs (109 atoms): 5 to 28 s each on one shared H100.", "relaxations at each charge, in r²SCAN at the searches' cutoff, in our DFT code, 2 runs (109 atoms): 54 to 58 s each on one H100.", "relaxations at each charge, in r²SCAN at the searches' cutoff, in our DFT code, 3 runs (109 atoms): 1 to 281 s each on 4 vCPUs (AMD EPYC 9755).", "single points in r²SCAN, then r²SCAN+rVV10, then PBEsol, with the search for lower states, in our DFT code, 4 runs (108 to 109 atoms): 96 to 147 s each on 8 vCPUs (AMD EPYC, AMD EPYC 9755).", "single points in HSE06, then DD-PBE0, with the search for lower states, in our DFT code, 2 runs (108 atoms): 19 to 23 s each on one H200.", "relaxations of the film with the guest taken out, in r²SCAN at the searches' cutoff, in our DFT code, 2 runs (108 atoms): 68 to 170 s each on 4 vCPUs (AMD EPYC 9755).", "single points in r²SCAN, with the search for lower states, in our DFT code, 2 runs (108 atoms): 75 to 79 s each on 8 vCPUs (AMD EPYC 9755).", "single points in HSE06, then DD-PBE0, with the search for lower states, in our DFT code, 2 runs (109 atoms): 25 to 32 s each on one H100.", "the free atom in r²SCAN, in our DFT code (1 atoms): 520 s on 8 vCPUs (AMD EPYC).", "the free atom in r²SCAN+rVV10, in our DFT code (1 atoms): 533 s on 8 vCPUs (AMD EPYC).", "the free atom in PBEsol, in our DFT code (1 atoms): 472 s on 8 vCPUs (AMD EPYC).", "the free atom in HSE06, in our DFT code (1 atoms): 110 s on 8 vCPUs (AMD EPYC).", "the free atom in DD-PBE0, in our DFT code (1 atoms): 116 s on 8 vCPUs (AMD EPYC 9755).", "the guest's own crystal, relaxed in r²SCAN, in our DFT code (1 atoms): 16 s on 8 vCPUs (AMD EPYC).", "the guest's own crystal, relaxed in r²SCAN+rVV10, in our DFT code (1 atoms): 16 s on 8 vCPUs (AMD EPYC).", "the guest's own crystal, relaxed in PBEsol, in our DFT code (1 atoms): 12 s on 8 vCPUs (AMD EPYC)."]}